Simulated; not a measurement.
{"kind": "a ferroelectric domain wall's energy and its barrier to moving", "material": "BaTiO₃", "phase": "the tetragonal perovskite (P4mm), whose non-polar parent is cubic", "condition": "a bulk crystal strained across its polar axis, by −3% in both directions, with c relaxed, as in a film", "wall": "180° wall on (100)", "method": "Plane-wave PAW DFT at 0 K, with no applied field and no zero-point energy, in our DFT code, whose builds are named with the runs below. The main method is r²SCAN+rVV10, on whose forces the structures were relaxed. The periodic cell has 45 sites and two walls, and is 35 Å long. Its first two vectors are the single domain's, and its third was free, under that domain's own stress, so that the energies are enthalpies. The two domains were joined at a plane and relaxed, from 2 starts. The learned potential PET-MAD then relaxed 15 shaken or shifted copies of one wall, and found no other low form that passed our tests. The step is a climbing elastic band of 5 images, on which one wall moves by 3.85 Å to its next like place, everywhere at once. PET-MAD relaxed 4 starting paths, and DFT 1 of them, with steps that the potential proposed. All that was done again in r²SCAN and PBEsol, each from its own relaxed crystal. The values in LDA and HSE06 are single points on the main method's structures, which tend to agree better than separate relaxations would. In one test such points' barriers in the LDA and HSE06 changed by 15 mJ/m² with the cell's length, or about a fifth of a typical 180° wall's. Our DFT code's energies are on a 6×6×1 k-mesh through Γ, where the relaxations had it shifted, at a cutoff of 540 eV (510 in HSE06). Its search for lower electronic states was on for each of those points, which were closed shells, without spin. A real wall moves far more easily, by small nuclei and with the help of heat.", "numerical_checks": "In a few early wurtzites and PbTiO₃, VASP's wall energies and barriers on the same structures lay within 3% of these. In 19 walls a search three times as wide changed no energy by over 0.1%, and lowered no barrier by over 3.4 mJ/m² (7%). In short cells of 17 wurtzites and PbTiO₃ the RPA's wall energies lay 3 to 14% over r²SCAN's, and its barriers within 9%. In AgI, CuI and CuBr its energies were 25 to 290% higher, and its barriers up to 41%. In nine fluorites its energies lay within 3%, but for the Pbca wall's, which were about 10 mJ/m² (35 to 71%) lower, and its barriers were up to 54% higher. In longer cells GaN's values moved by under 1%, and the energy and barrier of PbTiO₃'s 90° wall by 1.5 and 11%.", "series": ["The 180° wall on (100), in bulk BaTiO₃ that is strained across its polar axis, changing the biaxial strain"], "lab_check": "No measured barrier or binding energy was found, nor any directly measured wall energy, so those are unchecked. The check on walls' widths was missed. In the main method PbTiO₃'s 90° wall has a width 2ξ of 3.5 Å, against 10 to 15 Å imaged at room temperature (65 to 77% less), and its energy of 70 mJ/m² is 40% above an estimate from those images (both as quoted in arXiv:cond-mat/0109257). Its 180° wall on SrTiO₃'s lattice goes from −90% to +90% in 1.4 cells, against 2 to 3 (arXiv:2209.01912). BaTiO₃'s 90° wall couldn't be compared, since its unstrained tetragonal phase is unstable at 0 K. PbTiO₃'s c/a is 1.086 in the main method and 1.167 in plain r²SCAN, against 1.064 at room temperature (2 and 10% more; doi:10.1107/S2052520616005114). Fe paired with an oxygen vacancy pins walls more than Nb does, as the hardening of PZT suggests (PMC5458888).", "wall_energy_mJ_per_m2": {"r²SCAN+rVV10": 33.1, "r²SCAN": 43.7, "PBEsol": 35.4, "LDA": 36.7, "HSE06": 34.8}, "barrier_to_one_step_mJ_per_m2": {"r²SCAN+rVV10": 168.9, "r²SCAN": 260.0, "PBEsol": 164.9, "LDA": 191.3, "HSE06": 204.9}, "agreement": "The methods agree on the sign of the wall's energy, and span 24% of the largest value. The methods agree on the sign of the barrier, and span 37% of the largest value.", "frame": "The wall lies in the xy plane, with the domain A above it and B below, and a step moves it upwards, so that B grows. From the non-polar parent, A's cations are shifted against its anions towards +x, and B's towards −x, and at a 90° wall both towards +z as well. A row is a line of atoms along x.", "in_r²SCAN+rVV10": {"single_domain": {"lattice_Å": {"a": 3.848, "c": 4.283}, "tensile_stress_GPa": {"a": -9.1, "c": 0.0}, "change_of_polarisation_as_the_wall_passes_by_Berry_phases_µC_per_cm2": 107.1}, "expansion_across_the_wall_pm": 2, "offset_of_A's_Ti_lattice_from_B's_along_x_and_y_pm": [33, 0], "width_2ξ_of_a_tanh_profile_Å": 2.2, "largest_polar_shift_along_y_in_the_wall_Å": 0.0, "rows_across_the_wall": {"columns": "element, height above the wall (Å), shift along x (Å) from the middle of its 12 or 6 oxygens", "rows": ["Ba -7.7 -0.188", "Ti -5.8 -0.271", "Ba -3.9 -0.189", "Ti -1.9 -0.255", "Ba 0.0 0.000", "Ti 1.9 0.255", "Ba 3.8 0.189", "Ti 5.8 0.271", "Ba 7.7 0.188"]}, "bonds_and_charges": {"about": "An ion's neighbours are the counter-ions within 1.27 times the mean of its three shortest bonds.", "in_a_domain": {"Ti": {"ions_by_number_of_neighbours": {"5": 1}, "shortest_mean_longest_bond_Å": [1.809, 1.913, 1.939], "least_and_most_Bader_charge": [2.28, 2.28]}, "O": {"least_and_most_Bader_charge": [-1.29, -1.27]}, "Ba": {"ions_by_number_of_neighbours": {"12": 1}, "shortest_mean_longest_bond_Å": [2.732, 2.831, 2.998], "least_and_most_Bader_charge": [1.57, 1.57]}}, "within_2.9_Å_of_the_wall": {"Ti": {"ions_by_number_of_neighbours": {"5": 2}, "shortest_mean_longest_bond_Å": [1.815, 1.914, 1.94], "least_and_most_Bader_charge": [2.28, 2.28]}, "O": {"least_and_most_Bader_charge": [-1.29, -1.27]}, "Ba": {"ions_by_number_of_neighbours": {"12": 1}, "shortest_mean_longest_bond_Å": [2.734, 2.83, 2.942], "least_and_most_Bader_charge": [1.57, 1.57]}}, "the_same_at_the_top_of_the_step": {"Ba": {"ions_by_number_of_neighbours": {"12": 2}, "shortest_mean_longest_bond_Å": [2.709, 2.829, 2.977], "least_and_most_Bader_charge": [1.56, 1.56]}, "O": {"least_and_most_Bader_charge": [-1.35, -1.27]}, "Ti": {"ions_by_number_of_neighbours": {"6": 1}, "shortest_mean_longest_bond_Å": [1.92, 1.995, 2.142], "least_and_most_Bader_charge": [2.32, 2.32]}}}, "step": {"wall's_area_in_the_cell_Å2": 16.5, "images'_energies_meV": [0, 6, 58, 140, 173, 75, 0], "share_of_the_step's_dipole_by_formal_charges": [0.0, 0.07, 0.22, 0.37, 0.5, 0.76, 1.0], "furthest_move": "O, by 0.33 Å", "field_that_would_tilt_every_image_below_the_start_to_first_order_MV_per_cm": 9.0}}, "in_r²SCAN": {"lattice_Å": {"a": 3.853, "c": 4.374}, "tensile_stress_GPa": {"a": -7.8, "c": 0.0}, "change_of_polarisation_as_the_wall_passes_by_Berry_phases_µC_per_cm2": 120.5, "width_2ξ_Å": 2.2}, "in_PBEsol": {"lattice_Å": {"a": 3.837, "c": 4.272}, "tensile_stress_GPa": {"a": -8.6, "c": 0.0}, "change_of_polarisation_as_the_wall_passes_by_Berry_phases_µC_per_cm2": 110.7, "width_2ξ_Å": 2.2}, "band_edges": {"about": "On the k-mesh, with the potentials lined up in the middles of the domains.", "r²SCAN+rVV10": {"gap_of_a_single_domain_eV": 2.349, "gap_of_the_cell_with_walls_eV": 2.332, "shifts_of_its_valence_and_conduction_edges_eV": [0.0, -0.01]}, "HSE06": {"gap_of_a_single_domain_eV": 3.466, "gap_of_the_cell_with_walls_eV": 3.446, "shifts_of_its_valence_and_conduction_edges_eV": [0.0, -0.02]}}, "structure_in_r²SCAN+rVV10": {"about": "The atoms within 5.5 Å of the plane where the domains were joined, in Å.", "cell": [[4.283, 0.0, 0.0], [0.0, 3.848, 0.0], [0.0, 0.0, 34.665]], "atoms": ["Ba -0.098 0.019 -3.851", "O 2.199 1.943 -3.852", "Ti 1.966 1.943 -1.927", "O 0.151 1.943 -1.931", "O 2.210 0.019 -1.919", "Ba -0.016 0.019 0.004", "O 2.126 1.943 0.004", "Ti 2.285 1.943 1.935", "O -0.183 1.943 1.939", "O 2.041 0.019 1.927", "Ba 0.066 0.019 3.859", "O 2.052 1.943 3.859"]}, "run_times": ["r²SCAN+rVV10 relaxation of the unit cell in our DFT code, with starts or steps proposed by the learned potential PET-MAD, and its Berry phases, 2 runs (5 atoms): 33 to 47 s each on 8 vCPUs (AMD EPYC).", "r²SCAN+rVV10 relaxations and elastic bands of a clean wall in our DFT code, with starts or steps proposed by the learned potential PET-MAD (45 atoms): 990 s on 8 vCPUs (AMD EPYC).", "r²SCAN+rVV10 single points in our DFT code, with a search for lower electronic states (45 atoms): 121 s on 16 vCPUs (AMD EPYC).", "LDA single points in our DFT code, with a search for lower electronic states (45 atoms): 32 s on 16 vCPUs (AMD EPYC).", "HSE06 single points in our DFT code, with a search for lower electronic states (45 atoms): 43 s on one H200.", "r²SCAN relaxation of the unit cell in our DFT code, with starts or steps proposed by the learned potential PET-MAD, and its Berry phases, 2 runs (5 atoms): 33 to 40 s each on 8 vCPUs (AMD EPYC).", "r²SCAN relaxations and elastic bands of a clean wall in our DFT code, with starts or steps proposed by the learned potential PET-MAD (45 atoms): 773 s on 8 vCPUs (AMD EPYC).", "r²SCAN single points in our DFT code, with a search for lower electronic states (45 atoms): 158 s on 16 vCPUs (AMD EPYC).", "PBEsol relaxation of the unit cell in our DFT code, with starts or steps proposed by the learned potential PET-MAD, and its Berry phases, 2 runs (5 atoms): 43 to 48 s each on 8 vCPUs (AMD EPYC).", "PBEsol relaxations and elastic bands of a clean wall in our DFT code, with starts or steps proposed by the learned potential PET-MAD (45 atoms): 625 s on 8 vCPUs (AMD EPYC).", "PBEsol single points in our DFT code, with a search for lower electronic states (45 atoms): 35 s on 16 vCPUs (AMD EPYC)."]}